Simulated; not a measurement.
{"formula": "Ag5VS4F2", "space_group": "Amm2", "property": "relaxed structure and formation energy", "method": {"name": "r²SCAN", "program": "dft", "known_error": "On compounds other than oxides and halides in our tests, it missed measured formation enthalpies by 0.06 eV per atom and volumes by 1.6% on average. Its competing phases and elements may have used any of our builds. Put on one zero, their energies agreed within 0.13 meV per atom in nine of ten, but about one magnetic run in fifty ended in another state."}, "notes": ["The hull is built from a list of measured and predicted phases of these elements, in the same method. Most of those were relaxed by a learned potential and then loosely by DFT, which in a few left the potential's cell as it was.", "In our tests the cohesive energies of 22 transition metals missed by 0.4 eV per atom on average, and a compound carries its elements' errors in proportion.", "A label such as Ag1 counts that element's sites, in the structure's order.", "Our list of phases has no other structure of this formula, so none was compared.", "r²SCAN puts Cu's and Ag's filled d levels too high, so such a compound's gap is typically 0.6 to 1.1 eV too narrow, and can close."], "caution": "Some of these results are doubtful; see the notes after them.", "values": {"formation_energy_eV_per_atom": -0.707, "energy_above_hull_meV_per_atom": 197, "cohesive_energy_eV_per_atom": 3.42, "band_gap_eV": 0.45, "gap_is_direct": false, "least_direct_gap_eV": 0.73, "density_g_per_cm3": 5.49, "volume_Å3_per_atom": 19.07, "magnetic_order": "none", "dimensions_of_bonding": 3, "is_polar": true, "nearest_neighbours_Å": {"V–S": 2.17, "Ag–F": 2.37}, "neighbours": {"Ag1": "2 F at 2.37 Å and 2 S at 2.52 Å [AgF₂S₂, with angles of 86, 111 and 122°]", "Ag2": "2 F at 2.40 and 2.59 Å and 3 S (1 at 2.51, 1 at 2.58 and 1 at 2.69 Å) [AgF₂S₃ square pyramid]", "V": "4 S at 2.17 Å [VS₄ tetrahedron]", "S1": "1 V at 2.17 Å and 3 Ag (2 at 2.51 and 1 at 2.52 Å)", "S2": "1 V at 2.17 Å and 4 Ag (2 at 2.58 and 2 at 2.69 Å)", "F": "5 Ag (1 at 2.37, 2 at 2.40 and 2 at 2.59 Å)"}, "shortest_distances_of_other_pairs_Å": {"Ag–Ag": 3.23, "Ag–V": 3.5}, "lowest_mixture_of_other_formulas": [{"formula": "Ag2S", "space_group": "Cmcm", "share_of_atoms": 0.444, "formation_energy_eV_per_atom": -0.125, "structure_is_from": "the Materials Project"}, {"formula": "VF3", "space_group": "C2/c", "share_of_atoms": 0.222, "formation_energy_eV_per_atom": -3.283, "structure_is_from": "the Materials Project"}, {"formula": "Ag3VS4", "space_group": "Pmn2_1", "share_of_atoms": 0.222, "formation_energy_eV_per_atom": -0.497, "structure_is_from": "our own calculations"}, {"formula": "AgS2", "space_group": "Pa-3", "share_of_atoms": 0.111, "formation_energy_eV_per_atom": -0.08, "structure_is_by_analogy": true}], "energy_above_that_mixture_meV_per_atom": 197}, "structure": {"cell": {"a": 6.913, "b": 11.184, "c": 5.92}, "sites": [["Ag", "2a", 0, 0, 0], ["Ag", "8f", 0.2535, 0.1921, 0.4691], ["V", "2b", 0.5, 0, 0.9067], ["S", "4c", 0.2475, 0, 0.6884], ["S", "4e", 0.5, 0.1558, 0.125], ["F", "4d", 0, 0.186, 0.1928]], "relaxed_in": "r²SCAN", "before_relaxation": {"source": "a calculated one, made by putting other elements into a structure from the Materials Project or the Crystallography Open Database and relaxing it with the learned potential PET-OMat", "space_group": "Amm2", "cell": {"a": 6.985, "b": 11.352, "c": 5.967}, "sites": [["Ag", "2a", 0, 0, 0], ["Ag", "8f", 0.2627, 0.1916, 0.4809], ["V", "2b", 0.5, 0, 0.907], ["S", "4c", 0.2462, 0, 0.692], ["S", "4e", 0.5, 0.1542, 0.1269], ["F", "4d", 0, 0.1762, 0.2237]]}}, "notes_on_the_results": {"notes": ["A learned potential took the relaxation's first steps, and DFT finished it. Its relaxation looked for no distortion of lower symmetry, except any that an order of spins or orbitals brings. A separate calculation of its harmonic phonons, in the same method, gave an imaginary mode. That may mean that the crystal would distort at 0 K. These values are for the structure as given.", "With a gap as narrow as this crystal's, r²SCAN can put the wrong valley lowest, as it does in Ge.", "Through its 2 S and 2 F, Ag1 shares corners with 12 Ag (Ag–F/S–Ag 102 to 113°) and 2 V. Through its 3 S and 2 F, Ag2 shares edges with 4 Ag, and corners with 8 Ag (Ag–F/S–Ag 102 to 146°) and 3 V. Through its 4 S, V shares corners with 14 Ag.", "The formation energy is relative to fcc Ag, bcc V, orthorhombic S₈ and F₂ molecules.", "No lower state came from starting with parallel spins.", "The band gap is indirect, from a point near k = (0, 0.89, 0.33) to the zone-boundary point k = (0.5, 1, 0). The least direct gap lies at the zone-boundary point k = (0.5, 1, 0). Here k is in the reciprocal axes of the conventional cell."]}, "run_times": {"relaxation_and_ground_state": ["r²SCAN single point, 5 runs (12 atoms): from 15 s (72 k-points, light settings) to 53 s (256 k-points) on 4 vCPUs (AMD EPYC), summing to 2.7 min.", "r²SCAN relaxation (12 atoms, 96 k-points, 6 steps): 12 s on 16 vCPUs (AMD EPYC).", "r²SCAN single point with band energies (12 atoms, 120 k-points, bands at 100 k-points): 13 s on 16 vCPUs (AMD EPYC).", "r²SCAN single point with band energies, 2 runs (12 atoms, 120 k-points): 24 s (bands at 18 k-points) and 35 s (bands at 42 k-points) on 4 vCPUs (AMD EPYC).", "Together these used 21 vCPU-minutes."]}}